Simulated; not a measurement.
{"formula": "Na3B3O4(OH)4", "space_group": "Cc", "property": "Raman spectrum", "method": {"name": "harmonic modes at Γ, from force constants, Born charges and Raman tensors by perturbation theory in r²SCAN, with Placzek's formula for a powder's areas at 532 nm and 300 K, off resonance", "program": "The DFT code, with our own scripts for the modes, their symmetries and their areas", "known_error": "In our tests on 40 insulators, half of 110 measured Raman lines were met within 1.4%, and nine in ten within 7%; the line of largest area was the one that is measured strongest in 8 of 10 crystals (whose spectra we took from memory), and no efficiency was set against a measured one."}, "notes": ["Strongest means of largest area. Widths aren't calculated, and a narrow line may stand taller.", "Only a few kinds of bond are examined in naming a mode's motion, so it may also stretch others.", "Stability away from Γ wasn't calculated.", "The remaining notes are on the crystal's structure and ground state.", "The gap in r²SCAN is typically 20 to 30% too narrow, by our tests."], "caution": "Some of these results are doubtful; see the notes after them.", "structure": {"cell": {"a": 12.804, "b": 7.696, "c": 6.932, "beta": 98.44}, "sites": [["Na", "4a", 0, 0.0122, 0], ["Na", "4a", 0.09, 0.4079, 0.4232], ["Na", "4a", 0.3447, 0.0905, 0.5342], ["H", "4a", 0.0459, 0.2728, 0.8571], ["H", "4a", 0.1473, 0.0405, 0.3159], ["H", "4a", 0.206, 0.2256, 0.8372], ["H", "4a", 0.3812, 0.2492, 0.8915], ["B", "4a", 0.1977, 0.2181, 0.1355], ["B", "4a", 0.2868, 0.4874, 0.6909], ["B", "4a", 0.3973, 0.2387, 0.1906], ["O", "4a", 0.1187, 0.1465, 0.2502], ["O", "4a", 0.1616, 0.1682, 0.9273], ["O", "4a", 0.1956, 0.4109, 0.1528], ["O", "4a", 0.2811, 0.3139, 0.7], ["O", "4a", 0.3003, 0.1469, 0.2062], ["O", "4a", 0.3846, 0.4294, 0.2186], ["O", "4a", 0.4352, 0.2119, 1.0004], ["O", "4a", 0.4769, 0.1684, 0.3455]], "relaxed_in": "r²SCAN", "starting_structure": "a measured one from the Crystallography Open Database"}, "values": {"lines_allowed_by_symmetry": 105, "strongest_line_cm-1": 3418, "strongest_line_percent_of_area": 14, "strongest_line_efficiency_1e-9_per_cm_per_sr": 21, "total_efficiency_1e-9_per_cm_per_sr": 150, "lines": [{"frequency_cm-1": 70, "symmetry": "A″", "area_percent_of_strongest": 20, "kinetic_energy_and_motion": "O 77%; turns H₄B₃O₈ groups"}, {"frequency_cm-1": 82, "symmetry": "A′", "area_percent_of_strongest": 4, "kinetic_energy_and_motion": "Na 74%, O 24%"}, {"frequency_cm-1": 91, "symmetry": "A″", "area_percent_of_strongest": 1, "kinetic_energy_and_motion": "Na 74%, O 23%"}, {"frequency_cm-1": 92, "symmetry": "A′", "area_percent_of_strongest": 2, "kinetic_energy_and_motion": "Na 71%, O 25%"}, {"frequency_cm-1": 115, "symmetry": "A′", "area_percent_of_strongest": "<1", "kinetic_energy_and_motion": "O 63%, Na 28%"}, {"frequency_cm-1": 116, "symmetry": "A″", "area_percent_of_strongest": "<1", "kinetic_energy_and_motion": "Na 83%, O 16%"}, {"frequency_cm-1": 127, "symmetry": "A″", "area_percent_of_strongest": 2, "kinetic_energy_and_motion": "Na 58%, O 37%"}, {"frequency_cm-1": 128, "symmetry": "A′", "area_percent_of_strongest": 6, "kinetic_energy_and_motion": "Na 54%, O 43%"}, {"frequency_cm-1": 135, "symmetry": "A″", "area_percent_of_strongest": "<1", "kinetic_energy_and_motion": "Na 48%, O 43%"}, {"frequency_cm-1": 142, "symmetry": "A′", "area_percent_of_strongest": "<1", "kinetic_energy_and_motion": "O 50%, Na 41%"}, {"frequency_cm-1": 143, "symmetry": "A′", "area_percent_of_strongest": 1, "kinetic_energy_and_motion": "Na 54%, O 40%"}, {"frequency_cm-1": 147, "symmetry": "A″", "area_percent_of_strongest": "<1", "kinetic_energy_and_motion": "O 60%, Na 32%"}, {"frequency_cm-1": 157, "symmetry": "A′", "area_percent_of_strongest": 1, "kinetic_energy_and_motion": "O 64%, Na 27%; turns H₄B₃O₈ groups"}, {"frequency_cm-1": 161, "symmetry": "A″", "area_percent_of_strongest": "<1", "kinetic_energy_and_motion": "O 56%, Na 31%"}, {"frequency_cm-1": 165, "symmetry": "A′", "area_percent_of_strongest": "<1", "kinetic_energy_and_motion": "O 56%, Na 37%"}, {"frequency_cm-1": 177, "symmetry": "A″", "area_percent_of_strongest": "<1", "kinetic_energy_and_motion": "O 62%, Na 26%"}, {"frequency_cm-1": 182, "symmetry": "A″", "area_percent_of_strongest": "<1", "kinetic_energy_and_motion": "Na 63%, O 33%"}, {"frequency_cm-1": 183, "symmetry": "A′", "area_percent_of_strongest": "<1", "kinetic_energy_and_motion": "Na 51%, O 46%"}, {"frequency_cm-1": 189, "symmetry": "A′", "area_percent_of_strongest": "<1", "kinetic_energy_and_motion": "Na 79%, O 18%"}, {"frequency_cm-1": 199, "symmetry": "A″", "area_percent_of_strongest": "<1", "kinetic_energy_and_motion": "Na 50%, O 46%"}, {"frequency_cm-1": 202, "symmetry": "A″", "area_percent_of_strongest": "<1", "kinetic_energy_and_motion": "Na 63%, O 28%"}, {"frequency_cm-1": 208, "symmetry": "A′", "area_percent_of_strongest": "<1", "kinetic_energy_and_motion": "O 50%, Na 46%"}, {"frequency_cm-1": 224, "symmetry": "A′", "area_percent_of_strongest": "<1", "kinetic_energy_and_motion": "Na 67%, O 31%"}, {"frequency_cm-1": 228, "symmetry": "A″", "area_percent_of_strongest": "<1", "kinetic_energy_and_motion": "O 47%, Na 46%"}, {"frequency_cm-1": 229, "symmetry": "A″", "area_percent_of_strongest": "<1", "kinetic_energy_and_motion": "Na 73%, O 23%"}, {"frequency_cm-1": 232, "symmetry": "A′", "area_percent_of_strongest": "<1", "kinetic_energy_and_motion": "Na 58%, O 38%"}, {"frequency_cm-1": 239, "symmetry": "A″", "area_percent_of_strongest": "<1", "kinetic_energy_and_motion": "Na 49%, O 46%"}, {"frequency_cm-1": 246, "symmetry": "A′", "area_percent_of_strongest": 2, "kinetic_energy_and_motion": "Na 57%, O 37%"}, {"frequency_cm-1": 254, "symmetry": "A″", "area_percent_of_strongest": "<1", "kinetic_energy_and_motion": "Na 62%, O 36%"}, {"frequency_cm-1": 260, "symmetry": "A′", "area_percent_of_strongest": "<1", "kinetic_energy_and_motion": "O 59%, Na 32%"}, {"frequency_cm-1": 274, "symmetry": "A″", "area_percent_of_strongest": "<1", "kinetic_energy_and_motion": "Na 61%, O 35%"}, {"frequency_cm-1": 282, "symmetry": "A′", "area_percent_of_strongest": "<1", "kinetic_energy_and_motion": "Na 48%, O 46%"}, {"frequency_cm-1": 283, "symmetry": "A″", "area_percent_of_strongest": "<1", "kinetic_energy_and_motion": "O 78%; bends H₄B₃O₈ groups"}, {"frequency_cm-1": 328, "symmetry": "A″", "area_percent_of_strongest": 3, "kinetic_energy_and_motion": "O 85%; bends H₄B₃O₈ groups"}, {"frequency_cm-1": 350, "symmetry": "A″", "area_percent_of_strongest": "<1", "kinetic_energy_and_motion": "O 92%; bends H₄B₃O₈ groups"}, {"frequency_cm-1": 354, "symmetry": "A′", "area_percent_of_strongest": 2, "kinetic_energy_and_motion": "O 89%; bends H₄B₃O₈ groups"}, {"frequency_cm-1": 375, "symmetry": "A′", "area_percent_of_strongest": 3, "kinetic_energy_and_motion": "O 91%; bends H₄B₃O₈ groups"}, {"frequency_cm-1": 379, "symmetry": "A″", "area_percent_of_strongest": "<1", "kinetic_energy_and_motion": "O 88%; bends H₄B₃O₈ groups"}, {"frequency_cm-1": 380, "symmetry": "A′", "area_percent_of_strongest": 2, "kinetic_energy_and_motion": "O 87%; bends H₄B₃O₈ groups"}, {"frequency_cm-1": 393, "symmetry": "A″", "area_percent_of_strongest": "<1", "kinetic_energy_and_motion": "O 90%; bends H₄B₃O₈ groups"}, {"frequency_cm-1": 400, "symmetry": "A′", "area_percent_of_strongest": 2, "kinetic_energy_and_motion": "O 87%; bends H₄B₃O₈ groups"}, {"frequency_cm-1": 409, "symmetry": "A″", "area_percent_of_strongest": "<1", "kinetic_energy_and_motion": "O 90%; bends H₄B₃O₈ groups"}, {"frequency_cm-1": 428, "symmetry": "A′", "area_percent_of_strongest": 4, "kinetic_energy_and_motion": "O 90%; bends H₄B₃O₈ groups"}, {"frequency_cm-1": 439, "symmetry": "A′", "area_percent_of_strongest": 5, "kinetic_energy_and_motion": "O 85%; bends H₄B₃O₈ groups"}, {"frequency_cm-1": 463, "symmetry": "A″", "area_percent_of_strongest": 3, "kinetic_energy_and_motion": "O 89%; bends H₄B₃O₈ groups"}, {"frequency_cm-1": 480, "symmetry": "A′", "area_percent_of_strongest": 5, "kinetic_energy_and_motion": "O 85%; bends H₄B₃O₈ groups"}, {"frequency_cm-1": 494, "symmetry": "A″", "area_percent_of_strongest": "<1", "kinetic_energy_and_motion": "O 81%, B 16%; bends H₄B₃O₈ groups"}, {"frequency_cm-1": 521, "symmetry": "A′", "area_percent_of_strongest": 3, "kinetic_energy_and_motion": "O 86%; bends H₄B₃O₈ groups"}, {"frequency_cm-1": 528, "symmetry": "A″", "area_percent_of_strongest": "<1", "kinetic_energy_and_motion": "O 87%; bends H₄B₃O₈ groups"}, {"frequency_cm-1": 542, "symmetry": "A′", "area_percent_of_strongest": 1, "kinetic_energy_and_motion": "O 84%; bends H₄B₃O₈ groups"}, {"frequency_cm-1": 556, "symmetry": "A″", "area_percent_of_strongest": 3, "kinetic_energy_and_motion": "O 85%; bends H₄B₃O₈ groups"}, {"frequency_cm-1": 581, "symmetry": "A′", "area_percent_of_strongest": 3, "kinetic_energy_and_motion": "O 90%; bends H₄B₃O₈ groups"}, {"frequency_cm-1": 588, "symmetry": "A″", "area_percent_of_strongest": 1, "kinetic_energy_and_motion": "O 84%; bends H₄B₃O₈ groups"}, {"frequency_cm-1": 621, "symmetry": "A″", "area_percent_of_strongest": "<1", "kinetic_energy_and_motion": "O 85%; bends H₄B₃O₈ groups"}, {"frequency_cm-1": 631, "symmetry": "A′", "area_percent_of_strongest": 1, "kinetic_energy_and_motion": "O 58%, B 37%; bends H₄B₃O₈ groups"}, {"frequency_cm-1": 636, "symmetry": "A″", "area_percent_of_strongest": "<1", "kinetic_energy_and_motion": "O 60%, B 36%; bends H₄B₃O₈ groups"}, {"frequency_cm-1": 638, "symmetry": "A′", "area_percent_of_strongest": 56, "kinetic_energy_and_motion": "O 84%"}, {"frequency_cm-1": 701, "symmetry": "A′", "area_percent_of_strongest": "<1", "kinetic_energy_and_motion": "B 77%, O 23%; bends H₄B₃O₈ groups"}, {"frequency_cm-1": 729, "symmetry": "A′", "area_percent_of_strongest": 9, "kinetic_energy_and_motion": "O 98%"}, {"frequency_cm-1": 731, "symmetry": "A″", "area_percent_of_strongest": "<1", "kinetic_energy_and_motion": "O 94%"}, {"frequency_cm-1": 733, "symmetry": "A″", "area_percent_of_strongest": "<1", "kinetic_energy_and_motion": "B 74%, O 25%; bends H₄B₃O₈ groups"}, {"frequency_cm-1": 789, "symmetry": "A′", "area_percent_of_strongest": "<1", "kinetic_energy_and_motion": "H 48%, O 30%, B 22%"}, {"frequency_cm-1": 802, "symmetry": "A″", "area_percent_of_strongest": "<1", "kinetic_energy_and_motion": "O 66%, B 25%; stretches B–O"}, {"frequency_cm-1": 818, "symmetry": "A′", "area_percent_of_strongest": "<1", "kinetic_energy_and_motion": "O 46%, H 41%; stretches B–O"}, {"frequency_cm-1": 840, "symmetry": "A″", "area_percent_of_strongest": 2, "kinetic_energy_and_motion": "H 86%; bends H₄B₃O₈ groups"}, {"frequency_cm-1": 875, "symmetry": "A″", "area_percent_of_strongest": "<1", "kinetic_energy_and_motion": "B 36%, O 33%, H 31%; stretches B–O"}, {"frequency_cm-1": 877, "symmetry": "A′", "area_percent_of_strongest": 1, "kinetic_energy_and_motion": "B 46%, O 42%; stretches B–O"}, {"frequency_cm-1": 885, "symmetry": "A″", "area_percent_of_strongest": "<1", "kinetic_energy_and_motion": "B 43%, H 29%, O 28%; stretches B–O antisymmetrically"}, {"frequency_cm-1": 901, "symmetry": "A′", "area_percent_of_strongest": 3, "kinetic_energy_and_motion": "H 75%, B 16%; bends H₄B₃O₈ groups"}, {"frequency_cm-1": 913, "symmetry": "A′", "area_percent_of_strongest": 2, "kinetic_energy_and_motion": "B 54%, O 33%; stretches B–O antisymmetrically"}, {"frequency_cm-1": 925, "symmetry": "A″", "area_percent_of_strongest": "<1", "kinetic_energy_and_motion": "H 48%, B 30%, O 21%"}, {"frequency_cm-1": 932, "symmetry": "A′", "area_percent_of_strongest": 6, "kinetic_energy_and_motion": "B 41%, H 30%, O 29%; stretches B–O antisymmetrically"}, {"frequency_cm-1": 953, "symmetry": "A″", "area_percent_of_strongest": "<1", "kinetic_energy_and_motion": "H 56%, B 26%, O 17%; bends H₄B₃O₈ groups"}, {"frequency_cm-1": 957, "symmetry": "A′", "area_percent_of_strongest": 1, "kinetic_energy_and_motion": "H 67%, O 17%, B 15%; bends H₄B₃O₈ groups"}, {"frequency_cm-1": 958, "symmetry": "A″", "area_percent_of_strongest": 2, "kinetic_energy_and_motion": "B 46%, H 30%, O 24%; stretches B–O antisymmetrically"}, {"frequency_cm-1": 973, "symmetry": "A′", "area_percent_of_strongest": 1, "kinetic_energy_and_motion": "B 64%, O 32%; stretches B–O antisymmetrically"}, {"frequency_cm-1": 1010, "symmetry": "A″", "area_percent_of_strongest": 2, "kinetic_energy_and_motion": "B 52%, O 44%; stretches B–O antisymmetrically"}, {"frequency_cm-1": 1028, "symmetry": "A″", "area_percent_of_strongest": 2, "kinetic_energy_and_motion": "B 50%, O 28%, H 21%; stretches B–O antisymmetrically"}, {"frequency_cm-1": 1028, "symmetry": "A′", "area_percent_of_strongest": "<1", "kinetic_energy_and_motion": "O 38%, B 35%, H 26%; stretches B–O antisymmetrically"}, {"frequency_cm-1": 1036, "symmetry": "A″", "area_percent_of_strongest": "<1", "kinetic_energy_and_motion": "B 47%, O 45%; stretches B–O antisymmetrically"}, {"frequency_cm-1": 1039, "symmetry": "A′", "area_percent_of_strongest": 2, "kinetic_energy_and_motion": "O 47%, B 42%; stretches B–O antisymmetrically"}, {"frequency_cm-1": 1063, "symmetry": "A″", "area_percent_of_strongest": 1, "kinetic_energy_and_motion": "B 56%, O 33%; stretches B–O antisymmetrically"}, {"frequency_cm-1": 1073, "symmetry": "A′", "area_percent_of_strongest": 1, "kinetic_energy_and_motion": "B 57%, O 23%, H 21%; stretches B–O"}, {"frequency_cm-1": 1102, "symmetry": "A″", "area_percent_of_strongest": 1, "kinetic_energy_and_motion": "H 89%; bends H₄B₃O₈ groups"}, {"frequency_cm-1": 1108, "symmetry": "A′", "area_percent_of_strongest": 3, "kinetic_energy_and_motion": "H 79%; bends H₄B₃O₈ groups"}, {"frequency_cm-1": 1213, "symmetry": "A′", "area_percent_of_strongest": 1, "kinetic_energy_and_motion": "H 49%, B 36%, O 15%"}, {"frequency_cm-1": 1229, "symmetry": "A″", "area_percent_of_strongest": "<1", "kinetic_energy_and_motion": "B 44%, H 34%, O 22%; stretches B–O"}, {"frequency_cm-1": 1261, "symmetry": "A″", "area_percent_of_strongest": "<1", "kinetic_energy_and_motion": "H 57%, B 29%; bends H₄B₃O₈ groups"}, {"frequency_cm-1": 1263, "symmetry": "A′", "area_percent_of_strongest": "<1", "kinetic_energy_and_motion": "H 83%; bends H₄B₃O₈ groups"}, {"frequency_cm-1": 1281, "symmetry": "A″", "area_percent_of_strongest": "<1", "kinetic_energy_and_motion": "H 81%; bends H₄B₃O₈ groups"}, {"frequency_cm-1": 1302, "symmetry": "A″", "area_percent_of_strongest": 3, "kinetic_energy_and_motion": "H 74%, B 18%; bends H₄B₃O₈ groups"}, {"frequency_cm-1": 1303, "symmetry": "A′", "area_percent_of_strongest": 4, "kinetic_energy_and_motion": "H 47%, B 36%, O 16%"}, {"frequency_cm-1": 1313, "symmetry": "A′", "area_percent_of_strongest": 3, "kinetic_energy_and_motion": "H 70%, B 21%; bends H₄B₃O₈ groups"}, {"frequency_cm-1": 1356, "symmetry": "A′", "area_percent_of_strongest": 12, "kinetic_energy_and_motion": "H 57%, B 31%; bends H₄B₃O₈ groups"}, {"frequency_cm-1": 1360, "symmetry": "A″", "area_percent_of_strongest": 3, "kinetic_energy_and_motion": "H 74%, B 16%; bends H₄B₃O₈ groups"}, {"frequency_cm-1": 1397, "symmetry": "A′", "area_percent_of_strongest": 15, "kinetic_energy_and_motion": "B 54%, H 25%, O 21%; stretches B–O"}, {"frequency_cm-1": 1418, "symmetry": "A″", "area_percent_of_strongest": "<1", "kinetic_energy_and_motion": "B 64%, O 22%; stretches B–O"}, {"frequency_cm-1": 2892, "symmetry": "A′", "area_percent_of_strongest": 64, "kinetic_energy_and_motion": "H 93%; stretches O–H"}, {"frequency_cm-1": 2892, "symmetry": "A″", "area_percent_of_strongest": 51, "kinetic_energy_and_motion": "H 93%; stretches O–H"}, {"frequency_cm-1": 3252, "symmetry": "A′", "area_percent_of_strongest": 75, "kinetic_energy_and_motion": "H 94%; stretches O–H"}, {"frequency_cm-1": 3257, "symmetry": "A″", "area_percent_of_strongest": 43, "kinetic_energy_and_motion": "H 94%; stretches O–H"}, {"frequency_cm-1": 3286, "symmetry": "A″", "area_percent_of_strongest": 35, "kinetic_energy_and_motion": "H 94%; stretches O–H"}, {"frequency_cm-1": 3291, "symmetry": "A′", "area_percent_of_strongest": 85, "kinetic_energy_and_motion": "H 94%; stretches O–H"}, {"frequency_cm-1": 3418, "symmetry": "A′", "area_percent_of_strongest": 100, "kinetic_energy_and_motion": "H 94%; stretches O–H"}, {"frequency_cm-1": 3444, "symmetry": "A″", "area_percent_of_strongest": 28, "kinetic_energy_and_motion": "H 94%; stretches O–H"}], "optical_modes_by_where_symmetry_allows_them": {"Raman and infrared": "52A′ + 53A″"}, "mean_electronic_permittivity": 2.3}, "ground_state": {"method": "r²SCAN", "program": "dft", "energy_above_hull_meV_per_atom": 1, "magnetic_order": "none"}, "notes_on_the_results": {"notes": ["The line at 3291 cm⁻¹ is 85% as strong as the strongest, so a small error could make them change places.", "In the vibration at 3418 cm⁻¹, with the largest move of an atom taken as 0.1 Å, the first-order changes of length include −0.01 to +0.11 Å for O–H (0.98 to 1.01 Å long, and changing most at 0.98).", "For the three strongest lines, the sites with at least 15% of the kinetic energy are: H2 (88%) in the A′ line at 3418 cm⁻¹; H1 (85%) in the A′ line at 3291 cm⁻¹; H4 (89%) in the A′ line at 3252 cm⁻¹. An element's sites are numbered in the structure's order.", "Polar modes are given at their transverse frequencies, with only the Raman area that is scattered within about 15 cm⁻¹ of those. Their longitudinal and oblique waves scatter at other frequencies, up to 3456 cm⁻¹, and are left out of the lines, the total and the shares."]}, "run_times": {"this_property": ["r²SCAN DFPT Γ-point phonons, permittivity and Born charges with their ground state (36 atoms, 30 k-points, further k-points of its own for the field's response): 2.3 min on 16 vCPUs (Intel Xeon).", "r²SCAN DFPT Raman tensors and χ⁽²⁾ with their ground state (36 atoms, 3×3×3 k-mesh, further k-points of its own for the field's response): 1.9 min on 16 vCPUs (Intel Xeon).", "Together these used 67 vCPU-minutes."]}}